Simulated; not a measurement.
{"guest": "O", "face": "Co(0001)", "about": "O on the face and between the atoms under it. That bears on whether it gathers at the face of a growing film of Co, or is buried in it.", "coverage": "5 O atoms in the cell, or 10.5 on each nm². One goes under the face while the others stay on their sites.", "method": "Plane-wave PAW DFT in VASP 6.6.1, with its usual datasets at 450 eV. rev-vdW-DF2 made the structures, from the proposals of the learned potential PET-MAD. RPBE, BEEF-vdW and r²SCAN+rVV10 are single points on those, with all lengths scaled to each one's own lattice. The face is an ideal one, in a small cell with no other defect, and energies are electronic unless they say otherwise. The slab is Co54, 10.0 Å thick with its lowest 18 atoms held, in a cell of 0.48 nm² by 23.5 Å. Its k-mesh is 3×3 for structures and 5×5 for energies, which are extrapolated from a Gaussian smearing of 0.2 eV, and have a dipole correction. The slab is a ferromagnet in every run, and rev-vdW-DF2's nonlocal term has its form for spin. Against rev-vdW-DF2's, lengths are +1.7% in RPBE, +1.2% in BEEF-vdW, -0.2% in r²SCAN+rVV10. A depth is measured from the surface that a ball of radius 4 Å traces as it rolls over the film's nuclei. An atom is on the face where that is negative, shallow down to 2.15 Å, and deep from there to 4.3 Å.", "search": "PET-MAD relaxed 64 layers on the lone atom's sites, and DFT 3 of them. The layer is the lowest whose atoms all stay apart and on the face. The atom that goes under is PET-MAD's most weakly bound, among those whose removal moves no other by over 0.9 Å, if there are any. PET-MAD relaxed 480 starts of that atom, on the face and under it, and found 85 minima that leave the other atoms on their sites. DFT relaxed the lowest few of each zone, and also started in up to three shallow holes where PET-MAD has no minimum. A zone's state is the lowest that ended there. Any structure in which whole planes of the film had slid was set aside, even if lower, since these values are for the unfaulted film. PET-MAD then tried 96 bands between near minima, and 48 pushes of the atom. A top is the highest saddle that DFT converged on the lowest route that was found between two states, and was followed down on both sides. A route may begin at any site on the face whose depth is less than −0.8 Å, since moves along the face are taken to be easier. A lower state or route may exist, and a hop this near the face needn't have the bulk's barrier. Last, as a test, each buried state with a film atom over 0.6 Å off its clean site was shaken at random, by about 0.08 Å an atom, and relaxed again. One such shake can miss an unstable state.", "known_errors": ["Our check against measurements, mostly quoted ones, had only lone atoms in pure metals, with no halogen and only two on a lattice site. It added the interstitials' zero-point energies. For the deepest H's energy against the enthalpy of solution in the bulk, in 14 cases (H), rev-vdW-DF2 was off by a mean 0.11 eV (24% of their mean size), and by 21% in the changes between them, which met our mark. The first figure is 42% in RPBE, 52% in BEEF-vdW and 23% in r²SCAN+rVV10. For the face's state against the deepest, beside the enthalpy of segregation, in 15 cases (C, S, Si and H), rev-vdW-DF2 was off by a mean 0.29 eV (23% of their mean size), and by 56% in the changes between them, which missed our mark. The first figure is 25% in RPBE, 25% in BEEF-vdW and 30% in r²SCAN+rVV10. Those on a lattice site were off by 0.70 eV (50%) and 0.75 eV (79%), against measurements that we had marked beforehand as weak.", "For the barriers against measured ones, most of which are of diffusion in the bulk and were set beside the inner hop's, in 15 cases (C, H, N and O), rev-vdW-DF2 was off by a mean 0.24 eV (18% of their mean size), and by 34% in the changes between them, which missed our mark. The first figure is 17% in RPBE, 19% in BEEF-vdW and 19% in r²SCAN+rVV10.", "In random samples, the differences between a case's states and tops moved by a mean 0.01 eV (1% of their mean size) and at most 0.10 eV, in 174 cases, with two more k-points each way in rev-vdW-DF2. Lone atoms' formation energies then moved by a mean 0.01 eV (1% of their mean size) and at most 0.14 eV, in 171 cases. The Bader charges' grid wasn't tested.", "Our DFT code, a second code with its own datasets, differed on the energies between states and tops by a mean 0.02 eV (1% of their mean size) and at most 0.14 eV, in 122 cases, and in r²SCAN+rVV10 by a mean 0.02 eV (1% of their mean size) and at most 0.15 eV, in 122 cases. It didn't repeat the formation energies.", "On lattice sites, a larger slab moved those differences in rev-vdW-DF2 by a mean 0.11 eV (13% of their mean size) and at most 0.53 eV, in 18 cases, and the formation energies by a mean 0.09 eV (5% of their mean size) and at most 0.59 eV, in 20 cases.", "Between the atoms, a larger slab moved those differences in rev-vdW-DF2 by a mean 0.08 eV (4% of their mean size) and at most 0.37 eV, in 9 cases, and the formation energies by a mean 0.05 eV (4% of their mean size) and at most 0.20 eV, in 9 cases.", "With three times the starts, on the same potential, 1 of 119 states and 1 of 15 tops were new or over 0.05 eV lower."], "states": {"on the face": {"mean_formation_energy_eV": {"from": "H2O less H2, in the gas", "rev-vdW-DF2": 0.06, "RPBE": 0.47, "BEEF-vdW": 0.3, "r²SCAN+rVV10": 0.14, "range": "0.41 eV, 169% of their mean size", "signs": "agree"}, "in_rev-vdW-DF2": {"depth_Å": -1.35, "height_over_the_clean_face's_outermost_atoms_Å": 1.18, "nearest_neighbours_Å": {"Co": [1.8, 1.82, 1.83]}, "nearest_other_guest_Å": 2.55, "bader_charge_e": -0.73, "largest_move_of_a_film_atom_Å": 0.18, "strain_energy_of_the_film_without_its_guests_on_the_structures_mesh_eV": 0.34, "wavenumbers_cm-1": "417 481 543", "it_and_its_neighbours_Å": "O 0.00 0.00 1.18; Co -1.18 -0.73 0.04; Co 0.04 1.46 0.10; Co 1.29 -0.71 0.08; O -0.05 2.85 1.24; O -2.35 -1.36 1.26; O 0.16 -4.15 1.17; O 2.55 -0.04 1.19"}}, "shallow": {"in_rev-vdW-DF2": {"depth_Å": 1.48, "height_over_the_clean_face's_outermost_atoms_Å": -0.82, "nearest_neighbours_Å": {"Co": [1.87, 1.88, 1.88, 1.93]}, "nearest_other_guest_Å": 2.85, "bader_charge_e": -0.95, "largest_move_of_a_film_atom_Å": 1.11, "strain_energy_of_the_film_without_its_guests_on_the_structures_mesh_eV": 2.16, "wavenumbers_cm-1": "389 415 533", "it_and_its_neighbours_Å": "O 0.00 0.00 -0.82; Co 1.29 0.71 -1.97; Co -1.31 0.72 -1.96; Co 0.00 -1.51 -1.93; Co 0.02 -0.05 1.11; O -0.11 -3.02 1.27; O 1.64 -0.80 1.47; O 0.09 2.92 1.23; O -1.61 0.70 1.41"}}, "deep": {"energy_over_that_on_the_face_eV": {"rev-vdW-DF2": 1.7, "RPBE": 1.7, "BEEF-vdW": 1.61, "r²SCAN+rVV10": 0.85, "range": "0.85 eV, 58% of their mean size", "signs": "agree"}, "in_rev-vdW-DF2": {"depth_Å": 2.78, "height_over_the_clean_face's_outermost_atoms_Å": -2.84, "nearest_neighbours_Å": {"Co": [1.9, 1.9, 1.9, 1.9, 1.92, 1.93]}, "nearest_other_guest_Å": 4.17, "bader_charge_e": -1.06, "largest_move_of_a_film_atom_Å": 0.35, "strain_energy_of_the_film_without_its_guests_on_the_structures_mesh_eV": 1.35, "wavenumbers_cm-1": "452 466 495"}}}, "doubts": ["Some of these results are doubtful; see the notes after them."], "notes_on_the_results": {"doubts": ["The shallow state isn't the lowest that was found. A structure with a further guest on another site lies 0.41 eV lower, in rev-vdW-DF2 on the structures' mesh, and such structures weren't sought for themselves.", "The top before the shallow state isn't on PET-MAD's lowest route, which gave none in DFT, so it may be too high. A self-consistent calculation didn't converge.", "The top before the shallow state is mainly a motion of other atoms than the one that goes in, so its prefactors are rough.", "The top before the deep state isn't on PET-MAD's lowest route, which gave none in DFT, so it may be too high. The search hadn't ended after 61 DFT calculations."]}, "run_times": ["rev-vdW-DF2 single points on a crystal at several volumes in VASP (2 atoms): 432 s on 16 vCPUs (AMD EPYC).", "RPBE single points on a crystal at several volumes in VASP (2 atoms): 76 s on 16 vCPUs (AMD EPYC).", "BEEF-vdW single points on a crystal at several volumes in VASP (2 atoms): 399 s on 16 vCPUs (AMD EPYC).", "r²SCAN+rVV10 single points on a crystal at several volumes in VASP (2 atoms): 214 s on 16 vCPUs (AMD EPYC).", "a search with the learned potential PET-MAD, 9 runs (54 to 59 atoms): 12 to 4,218 s each on 16 vCPUs (AMD EPYC, Intel Xeon).", "rev-vdW-DF2 relaxation of a slab in VASP, with the learned potential PET-MAD choosing the steps, 22 runs (54 to 59 atoms): 1,498 to 25,463 s each on 16 vCPUs (AMD EPYC, Intel Xeon).", "rev-vdW-DF2 single point on a slab in VASP, with Bader's charges by critic2, 10 runs (54 to 59 atoms): 1,342 to 4,274 s each on 16 vCPUs (AMD EPYC, Intel Xeon).", "RPBE, BEEF-vdW and r²SCAN+rVV10 single points on a slab in VASP, 6 runs (54 to 59 atoms): 6,927 to 26,916 s each on 16 vCPUs (AMD EPYC).", "rev-vdW-DF2 test for spin, force constants of a guest, and single point without it in VASP, 5 runs (59 atoms): 3,660 to 6,401 s each on 16 vCPUs (AMD EPYC, Intel Xeon).", "rev-vdW-DF2 search for a saddle in VASP, with the learned potential PET-MAD choosing the steps, 15 runs (59 atoms): 4,141 to 26,507 s each on 16 vCPUs (AMD EPYC, Intel Xeon).", "rev-vdW-DF2 band between two minima in VASP, with the learned potential PET-MAD choosing the steps, 5 runs (59 atoms): 9,710 to 29,155 s each on 32 vCPUs (AMD EPYC, Intel Xeon).", "rev-vdW-DF2 relaxations from a saddle's two sides in VASP, with the learned potential PET-MAD choosing the steps, 2 runs (59 atoms): 9,901 to 13,488 s each on 16 vCPUs (AMD EPYC).", "rev-vdW-DF2 relaxation of a molecule, and its single points in four functionals, in VASP, 2 runs (2 to 3 atoms): 132 to 209 s each on 16 vCPUs (AMD EPYC)."]}